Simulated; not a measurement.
{"step": "Ti(CH3CH(CH2)CH3)F3* + H* → TiF3* + CH3CH(CH3)CH3*", "abbreviations": {"CH3CH(CH2)CH3": "isobutyl, C4H9"}, "face": "γ-TiAl(110)", "about": "Part of a network of reactions for the thermal atomic layer deposition of TiAl on itself. The slab was cut from the crystal at rev-vdW-DF2's lattice (a = 2.808, c = 4.064 Å), and is 8.4 Å thick, with its lowest 57% of atoms held and Al outermost. Its indices are those of the usual four-atom cell, whose a is √2 times that one. In rev-vdW-DF2 it had the lowest surface energy, by only 1 to 3%, of 8 endings of 5 low-index faces that aren't polar, each in its smallest cell, at chemical potentials midway between those of the film's equilibria with its two neighbouring solids. In rev-vdW-DF2's tests of this slab with Cl, CO and an adatom, a finer k-mesh than the energies' moved an energy of adsorption by up to 0.02 eV (1.3%), a wider cell (where the site was the same) by 0.02 eV (1.4%), and more held layers by 0.09 eV (6.0%), where the percentages are of those energies' mean size. The film is taken to be this form of the crystal, though it may grow in another, or be amorphous. The clean slab has no moment in rev-vdW-DF2, but r²SCAN+rVV10 has a magnetic state that is 5 meV an atom lower, which isn't used.", "method": "Plane-wave PAW DFT in our DFT code. rev-vdW-DF2 made the structures and vibrations, from starts that learned potentials proposed, and r²SCAN+rVV10, optB88-vdW and RPBE are single points on those structures. optB88-vdW is close kin to rev-vdW-DF2, so their agreement shows little, and RPBE has no dispersion, so it binds large fragments too weakly. A star marks what is adsorbed. Each fragment is alone in its cell on a clean face, where a film that grows is crowded and rough. Energies are electronic, with no zero-point energy unless they say so. The slab is Al48Ti36, with its lowest 48 atoms held, in a cell of 1.37 nm² by 27.5 Å, with a dipole correction. Its k-mesh is 2×2 shifted for structures and 3×3 for energies, which are extrapolated from a Gaussian smearing of 0.2 eV. Each energy had a search for lower electronic states. rev-vdW-DF2's also tested for a magnet, and the other methods have spin only where it found one. Wavenumbers are with the slab held still, so by the reduced mass the stretch of a bond to one of its atoms is too low, by up to about half where that atom is much the lighter. Reactants and products are each at their lowest found, and apart, from runs that aren't among those timed here. Atoms count as bonded within 1.22 times the sum of their covalent radii plus 0.1 Å, and hollows of different stacking aren't told apart.", "search": "The learned potential PET-MAD began 18 scans and 40 guesses with the bonds half made, and refined the lowest, which it also tried at 24 other places. Another learned potential climbed from 32 copies of the lowest tops. DFT tried 4 of the lowest paths, and a lower one may exist. Moves between sites and conformers are taken to be faster than the step. One calculator jumped between all these structures, which is the likely cause of any warning on its trajectory's energy.", "known_errors": ["Against 15 barriers of small molecules on Ru, Rh, Ir and NiAl, derived from measurements (three are those of functionals that match molecular beams, one of them RPBE), the mean absolute error was 0.41 eV (46% of the mean size) in rev-vdW-DF2, 0.50 (55%) in r²SCAN+rVV10, 0.35 (39%) in optB88-vdW and 0.16 (18%) in RPBE. On average rev-vdW-DF2 put the 7 from the gas 0.56 eV (77%) too low, the 5 splittings on the surface 0.29 eV (31%) too low and the 3 recombinations 0.28 eV (22%) too high. In rev-vdW-DF2, 29 differences between them of over 0.2 eV (0.87 on average) were 58% off, and 86% had the right sign. So rev-vdW-DF2 missed our pass mark (0.2 eV and 25%, with differences under 50% off and 85% right in sign). RPBE met it. Trends between faces are barely tested. No measured case had a halogen, a precursor or a large ligand, or was on Mo or a silicide.", "In all 26 whole reactions that were checked against tabulated enthalpies (of metal halides, carbonyls and RuO₄), all four methods put the way from the gaseous precursor to the film too far uphill, by a mean 1.6 to 1.9 eV a molecule (47% to 57% of the mean size). Their spread doesn't show this error, and how it's shared among the steps is unknown.", "A random 162 steps were searched again on PET-MAD alone, about three times as hard and from another seed. In rev-vdW-DF2 its top was over 0.1 eV lower (about 14% of a typical barrier) in 24, and that much higher in 11. Only 10 of the lower ones were converged saddles that lead to the products, and those were at most 0.5 eV lower.", "As a test of the program alone, VASP made r²SCAN+rVV10 single points on the same structures for 1099 steps of smaller fragments without spin. Its barriers differed from our DFT code's by a mean 0.004 eV (0.6% of their mean size), and by at most 0.03."], "outcome": "The top is a saddle that was converged on DFT's forces, with a negative curvature along its mode. DFT relaxations from its two sides gave the structures before and after it. Those could stop at 0.05 eV/Å, so either may be a shelf and no true minimum.", "top_above_the_reactants_eV": {"rev-vdW-DF2": 1.24, "r²SCAN+rVV10": 1.35, "optB88-vdW": 1.23, "RPBE": 1.05, "range": "0.30 eV, 25% of their mean size (0.12 eV without RPBE)"}, "reaction_energy_eV": {"rev-vdW-DF2": 0.42, "r²SCAN+rVV10": 0.63, "optB88-vdW": 0.4, "RPBE": -0.01, "range": "0.64 eV, 175% of their mean size (0.23 eV without RPBE)", "signs": "too near zero to tell"}, "rates": {"about": "By transition-state theory, at kT/h over the highest in free energy of the top and the two sides, with no tunnelling, diffusion or count of equivalent paths. Where two fragments meet, a constant is per site, and is to be multiplied by both coverages. The adsorbate's atoms vibrate harmonically on a rigid slab, with imaginary modes and those under 50 cm⁻¹ raised to that, which understates the entropy of what is loosely bound.", "°C": [200, 300, 400], "forward": {"rev-vdW-DF2_zero_point_change_to_the_top_eV": -0.04, "rev-vdW-DF2_prefactor_over_the_top_at_300_°C_per_s": "3.0e+13", "log10_rate_constant_per_s": {"rev-vdW-DF2": [0.6, 2.9, 4.5], "r²SCAN+rVV10": [-0.5, 2.0, 3.7], "optB88-vdW": [0.7, 3.0, 4.6], "RPBE": [2.6, 4.5, 5.9], "range": [3.1, 2.5, 2.2], "range_without_RPBE": [1.2, 1.0, 0.9]}}, "backward": {"rev-vdW-DF2_zero_point_change_to_the_top_eV": -0.14, "rev-vdW-DF2_prefactor_over_the_top_at_300_°C_per_s": "1.8e+11", "log10_rate_constant_per_s": {"rev-vdW-DF2": [4.0, 5.2, 6.1], "r²SCAN+rVV10": [5.1, 6.2, 6.9], "optB88-vdW": [3.9, 5.2, 6.1], "RPBE": [1.4, 3.1, 4.4], "range": [3.7, 3.1, 2.5], "range_without_RPBE": [1.2, 1.0, 0.8]}}}, "in_rev-vdW-DF2": {"apart": {"Ti(CH3CH(CH2)CH3)F3*": "Ti to 4 Al and 1 Ti; C to 1 Al; F to 1 Al (×3)", "H*": "H to 1 Al and 2 Ti", "TiF3*": "Ti to 4 Al and 1 Ti; F to 1 Al (×3)", "CH3CH(CH3)CH3*": "no bond to the slab"}, "along_the_path": {"before": {"eV_against_the_top_on_the_structures_mesh": -0.21, "parting_Ti1–C2_Å": 2.12, "forming_C2–H18_Å": 2.15, "bonded": "Ti to 4 Al and 1 Ti; F to 1 Al (×3); H to 1 Al"}, "top": {"eV_against_the_top_on_the_structures_mesh": 0.0, "parting_Ti1–C2_Å": 2.25, "forming_C2–H18_Å": 1.58, "bonded": "Ti to 4 Al and 1 Ti; F to 1 Al (×3); H to 1 Al"}, "after": {"eV_against_the_top_on_the_structures_mesh": -0.84, "parting_Ti1–C2_Å": 3.21, "forming_C2–H18_Å": 1.11, "bonded": "Ti to 4 Al and 1 Ti; F to 1 Al (×3)"}}, "at_the_top": {"bonds_to_the_slab_Å": {"Ti1–Al(s)": [2.75, 2.86, 2.88, 3.01], "Ti1–Ti(s)": [2.86], "F15–Al(s)": [1.83], "F16–Al(s)": [1.85], "F17–Al(s)": [1.86], "H18–Al(s)": [1.9]}, "own_bonds_Å": {"Ti1–C2": 2.25, "C2–C5": 1.53, "C5–C7": 1.53, "C5–C11": 1.53, "Ti1–F15": 2.07, "Ti1–F16": 2.02, "Ti1–F17": 2.01, "Ti1–H18": 1.81}, "bader_charge_e": -1.8, "bader_charges_e": {"Ti1": 1.43, "C2": -0.23, "C5": 0.08, "C7": 0.03, "C11": 0.01, "F15": -0.87, "F16": -0.86, "F17": -0.86}, "work_function_eV": {"clean": 4.29, "with_it": 4.22}, "d_band_centre_of_the_bonded_atoms_when_clean_eV": 1.13, "largest_move_of_a_slab_atom_Å": 0.16, "wavenumbers_cm-1": "772i 22 35 69 96 112 123 156 163 184 213 226 243 262 290 294 330 337 376 386 393 413 440 490 684 787 832 897 932 941 998 1050 1121 1159 1170 1300 1308 1347 1365 1388 1432 1436 1448 1454 1543 2836 2869 2918 2930 2976 2995 2998 3001 3007", "structure_Å": "Ti1 0.00 0.00 1.54; C2 0.83 -1.05 3.35; H3 1.74 -0.57 3.75; H4 -0.05 -0.55 3.80; C5 0.80 -2.56 3.58; H6 0.24 -3.02 2.74; C7 0.05 -2.90 4.87; H8 0.55 -2.46 5.75; H9 0.02 -3.99 5.03; H10 -0.98 -2.53 4.85; C11 2.21 -3.14 3.59; H12 2.77 -2.86 2.68; H13 2.19 -4.24 3.65; H14 2.78 -2.77 4.45; F15 -1.44 1.45 1.85; F16 -1.59 -1.20 1.88; F17 1.36 1.43 1.92; H18 1.37 -1.14 1.86; Ti(s) -0.12 0.17 -1.31; Al(s) 1.97 -1.23 0.06; Al(s) -2.16 -1.26 0.12; Al(s) 1.92 1.60 0.15; Al(s) -2.11 1.64 0.15"}}, "doubts": ["Some of these results are doubtful; see the notes after them."], "notes_on_the_results": {"doubts": ["TiF3* has a moment, but r²SCAN+rVV10 would make the whole slab a magnet. So that method ran without spin, and its energy includes rev-vdW-DF2's change with spin, of -0.01 eV.", "TiF3* has a moment in RPBE that differs from rev-vdW-DF2's by over 2 μB, so that energy may include the slab's own magnetism."]}, "run_times": ["a search for a fragment's poses with the learned potential PET-MAD (101 atoms): 772 s on 16 vCPUs (AMD EPYC).", "a search for a step's saddles with the learned potential PET-MAD (102 atoms): 3,225 s on 16 vCPUs (Intel Xeon).", "rev-vdW-DF2 search for a saddle and its ends in our DFT code, with the learned potential PET-MAD choosing the steps, 2 runs (102 atoms): 663 to 973 s each on 16 vCPUs (AMD EPYC, Intel Xeon).", "rev-vdW-DF2 relaxation of a slab in our DFT code (84 atoms): 24 s on 16 vCPUs (AMD EPYC).", "rev-vdW-DF2 single point on a slab in our DFT code, with a search for lower electronic states, 3 runs (84 to 102 atoms): 22 to 649 s each on 16 vCPUs (AMD EPYC, Intel Xeon).", "r²SCAN+rVV10 single point on a slab in our DFT code, with a search for lower electronic states, 2 runs (84 to 102 atoms): 122 to 161 s each on 16 vCPUs (AMD EPYC).", "optB88-vdW single point on a slab in our DFT code, with a search for lower electronic states, 2 runs (84 to 102 atoms): 37 to 81 s each on 16 vCPUs (AMD EPYC, Intel Xeon).", "RPBE single point on a slab in our DFT code, with a search for lower electronic states, 2 runs (84 to 102 atoms): 27 to 52 s each on 16 vCPUs (AMD EPYC).", "searches for saddles and their ends with a learned potential, and not DFT (102 atoms): 28 s on one shared H100.", "rev-vdW-DF2 force constants of an adsorbate by finite differences in our DFT code, 3 runs (102 atoms): 719 to 1,253 s each on 16 vCPUs (AMD EPYC, Intel Xeon)."]}